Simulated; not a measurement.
{"material": "amorphous SiO₂/largely crystalline HfO₂ with an oxide layer of 50% Ca and 50% La", "family": "dipole layers between amorphous silica and largely crystalline hafnia", "design": {"dopant": "Ca", "codopant": "La", "share": 50}, "added_cations_1e14_per_cm2": {"Ca": 3.63, "La": 3.63}, "method": "Learned potentials made this structure. NEP89 quenched the two films, and PET-MAD relaxed them, and then, with every mass set to 25 u, melted the middle of the stack at 5000 K, held it at 3200 K for 4.5 ps, cooled it to 1400 K in 9 ps and then to 100 K, and relaxed it. r²SCAN at 500 eV (PAW, Γ point, dipole correction) then relaxed it for up to 12 steps, towards 0.12 eV/Å. Atoms tagged 0 stayed where the potentials put them, and those tagged 2 moved as one body. The undoped stacks' and crystalline oxides' values were calculated beforehand in the DFT code, with the same PAW files. A threshold shift is the vacuum step of a blank, which is the same stack with a layer of HfO₂, less this stack's.", "check_against_measurements": "This method missed its check: for six elements, differences between mean shifts were 0.32 V off, where 0.25 was allowed and predicting no change gives 0.44. That supports a large change's direction, and not its size. The other quantities are unchecked. No measured shift was compared for Ca.", "limits": "There is no silicon channel, gate metal or fixed charge, and the layer was put at the interface by hand. The potentials have no explicit long-range electrostatics. PET-MAD's energies favour large dipoles more than r²SCAN's do, so it probably exaggerates differences between layers. The slab's free faces can set its gap. The melt's height is fixed by an assumed volume for each oxide, which the added thickness mostly repeats.", "note": "This is one small glass. Its step scatters from glass to glass by 0.6 to 1.2 V, depending on the layer, so only the mean of many is a prediction. A state's shares are as the DFT code divides it among the atoms, and another division would give other shares.", "zero_of_the_shifts": "The blank only adds HfO₂ to HfO₂, which should shift nothing, yet its vacuum step lies 0.26 ± 0.05 V from that of the stack with no layer, for an unknown cause. So the zero of these shifts is unsure by about that much, and those from the blank were mostly more negative than the measured ones.", "threshold_shift_of_all_cells_V": {"mean": -0.722, "standard_error": 0.076, "cells": 127, "mean_from_the_stack_with_no_layer": -0.454}, "r2SCAN": {"vacuum_step_hafnia_less_silica_eV": -0.949, "slab_gap_eV": 4.365, "highest_filled_state_shares": {"Si": 0.0, "O": 0.93, "Hf": 0.05, "La": 0.01, "Ca": 0.0}, "lowest_empty_state_shares": {"Si": 0.03, "O": 0.5, "Hf": 0.23, "La": 0.2, "Ca": 0.04}, "threshold_shift_V": -0.424, "largest_force_left_eV_per_angstrom": 0.091, "dopants": {"Ca": {"effective_coordination_number": 4.67, "oxygen_bond_angstrom": 2.391, "share_of_its_oxygens_on_Si": 0.57, "share_of_its_oxygens_on_Hf": 0.38}, "La": {"effective_coordination_number": 4.61, "oxygen_bond_angstrom": 2.384, "share_of_its_oxygens_on_Si": 0.44, "share_of_its_oxygens_on_Hf": 0.72}}, "Si_O_Si_bridges": 42, "oxygens_on_one_Si": 12, "O_O_bonds": 0}, "structure_from_the_learned_potentials": {"cell_angstrom": [10.5, 10.5, 29.0], "elements": "Si Si Si O Si O Si O O O O Si Si Si Si O O Si O Si Si O O Si O Si O O Si O O Si O Si O Si Si O Si Si Si O O O O O O O O Si O O O O Si O O O O O O O O O O O O O O O O O O Hf Hf O O O O O O O O O Hf O O O O O O O O Hf O O O Hf O Hf O O Hf O Hf Hf Hf O O O Hf O O Hf Hf O O Hf O O Hf Hf O O O Hf Hf O O Hf Hf O Hf O O O O Hf Hf O O Hf O O La La O O O O O Ca Ca Ca O O O Ca O La La O", "tags": "101111000111011101011101101001101000010001110000010101001001000001010111211112112111222122212111221211221122222222112222112121111211212112121221111111111111111111", "positions_angstrom": [[3.659, 5.832, 11.005], [4.583, 10.281, 6.13], [5.938, 7.596, 11.179], [0.587, 1.707, 10.591], [0.18, 8.802, 11.887], [8.071, 3.915, 10.146], [7.96, 3.932, 8.515], [3.571, 0.845, 5.372], [2.392, 4.998, 7.634], [9.099, 9.497, 17.574], [5.968, 6.966, 9.674], [8.665, 6.56, 11.767], [2.43, 1.911, 5.888], [2.2, 2.181, 13.816], [4.515, 3.039, 10.463], [2.958, 0.635, 9.877], [4.439, 0.126, 7.732], [6.027, 9.644, 15.184], [9.932, 1.533, 7.388], [8.204, 3.758, 11.766], [9.699, 1.092, 11.113], [4.54, 6.949, 11.84], [4.771, 2.489, 8.91], [2.154, 1.644, 10.899], [5.156, 2.154, 11.604], [3.667, 1.329, 8.534], [3.162, 6.543, 9.667], [2.744, 3.464, 5.46], [8.448, 7.494, 6.686], [9.7, 7.578, 12.542], [1.516, 1.398, 15.073], [3.612, 7.319, 6.417], [5.844, 0.738, 15.054], [7.721, 10.218, 5.948], [0.664, 5.128, 5.768], [2.115, 6.365, 8.465], [6.062, 6.389, 8.155], [8.862, 2.231, 11.94], [2.249, 4.91, 6.009], [8.604, 1.15, 8.242], [9.87, 1.815, 5.784], [4.775, 4.641, 10.715], [0.117, 8.592, 10.257], [8.816, 6.712, 10.181], [9.361, 3.34, 5.447], [0.924, 1.578, 5.319], [7.606, 2.42, 8.057], [9.434, 7.773, 7.964], [8.337, 8.736, 5.646], [10.031, 7.38, 9.363], [4.711, 6.505, 7.295], [2.54, 5.29, 11.974], [7.852, 10.403, 7.561], [6.898, 7.582, 18.971], [9.651, 4.77, 6.19], [9.295, 4.494, 7.763], [0.667, 6.279, 9.128], [6.132, 10.405, 5.603], [3.072, 6.178, 5.36], [6.973, 3.768, 12.773], [4.128, 8.732, 5.83], [7.008, 7.414, 7.38], [8.808, 6.131, 5.856], [6.715, 4.896, 8.145], [2.352, 7.602, 7.426], [9.932, 10.281, 12.065], [8.712, 0.802, 5.205], [1.613, 8.573, 12.512], [2.51, 1.845, 7.516], [8.864, 0.753, 9.779], [7.128, 6.881, 12.117], [9.152, 5.061, 12.204], [8.688, 1.6, 23.722], [8.573, 6.677, 19.662], [2.697, 10.128, 19.798], [9.551, 6.75, 17.828], [6.532, 5.929, 16.388], [8.658, 3.35, 21.767], [0.85, 10.326, 18.71], [4.89, 8.908, 14.29], [1.003, 8.586, 23.795], [1.536, 6.709, 16.999], [4.677, 5.114, 20.135], [0.143, 3.622, 17.456], [4.812, 5.088, 22.252], [8.691, 8.592, 23.731], [8.655, 10.339, 21.775], [10.124, 5.346, 20.027], [5.932, 3.341, 21.955], [3.442, 1.592, 23.734], [8.66, 6.85, 21.766], [4.946, 1.849, 20.212], [0.688, 6.844, 21.966], [0.759, 1.901, 18.517], [2.394, 9.321, 16.489], [7.135, 0.128, 19.193], [3.443, 8.583, 23.722], [7.402, 6.841, 23.348], [2.268, 5.0, 19.245], [10.068, 5.096, 22.253], [9.802, 4.832, 15.19], [4.416, 6.869, 18.096], [7.396, 3.346, 23.348], [3.408, 6.821, 21.774], [3.274, 6.724, 19.704], [9.078, 10.243, 19.454], [10.068, 8.591, 22.265], [3.402, 10.345, 21.777], [3.403, 3.332, 21.768], [3.441, 5.079, 23.728], [10.068, 1.593, 22.26], [1.001, 1.594, 23.79], [0.998, 5.094, 23.786], [7.399, 10.343, 23.356], [0.815, 8.6, 17.368], [10.155, 1.274, 16.878], [0.68, 3.343, 21.969], [2.152, 10.339, 23.365], [6.252, 8.589, 23.779], [0.681, 10.341, 21.982], [3.669, 3.171, 19.482], [0.572, 5.369, 18.219], [6.247, 5.092, 23.777], [8.948, 1.591, 14.665], [8.688, 5.1, 23.719], [9.215, 10.307, 15.726], [10.312, 2.827, 15.398], [2.158, 1.617, 20.024], [1.947, 8.186, 19.295], [2.151, 6.835, 23.359], [5.896, 5.422, 18.223], [7.604, 9.231, 14.976], [4.811, 1.593, 22.258], [5.178, 3.581, 18.101], [6.249, 1.598, 23.781], [9.72, 1.622, 19.935], [4.45, 8.599, 20.181], [4.819, 8.587, 22.255], [5.776, 9.249, 18.722], [5.927, 10.342, 21.971], [2.614, 2.471, 17.759], [2.152, 3.339, 23.357], [5.934, 6.838, 21.957], [10.357, 8.719, 15.489], [3.776, 7.436, 15.915], [1.211, 5.789, 13.701], [2.848, 3.047, 10.582], [7.511, 4.954, 19.281], [4.052, 10.444, 18.442], [3.681, 2.598, 14.256], [3.253, 5.741, 14.578], [3.773, 9.372, 12.307], [6.748, 1.526, 13.104], [7.118, 2.728, 19.877], [5.652, 9.166, 16.716], [1.064, 3.357, 13.705], [2.326, 1.186, 12.464], [4.733, 4.391, 13.375], [5.809, 9.151, 11.367], [3.646, 1.006, 16.317], [8.472, 6.72, 15.704], [9.646, 8.482, 20.153]]}, "structure_after_r2SCAN": {"cell_angstrom": [10.5, 10.5, 29.0], "elements": "Si Si Si O Si O Si O O O O Si Si Si Si O O Si O Si Si O O Si O Si O O Si O O Si O Si O Si Si O Si Si Si O O O O O O O O Si O O O O Si O O O O O O O O O O O O O O O O O O Hf Hf O O O O O O O O O Hf O O O O O O O O Hf O O O Hf O Hf O O Hf O Hf Hf Hf O O O Hf O O Hf Hf O O Hf O O Hf Hf O O O Hf Hf O O Hf Hf O Hf O O O O Hf Hf O O Hf O O La La O O O O O Ca Ca Ca O O O Ca O La La O", "tags": "101111000111011101011101101001101000010001110000010101001001000001010111211112112111222122212111221211221122222222112222112121111211212112121221111111111111111111", "positions_angstrom": [[3.69, 5.823, 10.99], [4.583, 10.281, 6.13], [5.941, 7.611, 11.158], [0.595, 1.757, 10.567], [0.19, 8.85, 11.862], [8.089, 3.939, 10.14], [7.96, 3.932, 8.515], [3.571, 0.845, 5.372], [2.392, 4.998, 7.634], [9.116, 9.478, 17.5], [5.977, 6.952, 9.67], [8.669, 6.609, 11.76], [2.43, 1.911, 5.888], [2.177, 2.207, 13.779], [4.552, 3.03, 10.47], [2.95, 0.639, 9.869], [4.439, 0.126, 7.732], [6.04, 9.652, 15.124], [9.932, 1.533, 7.388], [8.22, 3.803, 11.756], [9.713, 1.138, 11.102], [4.56, 6.947, 11.824], [4.771, 2.489, 8.91], [2.159, 1.666, 10.882], [5.21, 2.135, 11.59], [3.667, 1.329, 8.534], [3.18, 6.528, 9.652], [2.744, 3.464, 5.46], [8.448, 7.494, 6.686], [9.709, 7.632, 12.516], [1.491, 1.402, 15.019], [3.612, 7.319, 6.417], [5.827, 0.749, 15.033], [7.721, 10.218, 5.948], [0.664, 5.128, 5.768], [2.115, 6.365, 8.465], [6.062, 6.389, 8.155], [8.894, 2.285, 11.934], [2.249, 4.91, 6.009], [8.604, 1.15, 8.242], [9.87, 1.815, 5.784], [4.809, 4.635, 10.707], [0.101, 8.641, 10.233], [8.819, 6.738, 10.178], [9.361, 3.34, 5.447], [0.924, 1.578, 5.319], [7.606, 2.42, 8.057], [9.434, 7.773, 7.964], [8.337, 8.736, 5.646], [10.032, 7.402, 9.364], [4.711, 6.505, 7.295], [2.572, 5.284, 11.962], [7.852, 10.403, 7.561], [6.92, 7.532, 18.893], [9.651, 4.77, 6.19], [9.295, 4.494, 7.763], [0.676, 6.304, 9.146], [6.132, 10.405, 5.603], [3.072, 6.178, 5.36], [6.99, 3.821, 12.764], [4.128, 8.732, 5.83], [7.008, 7.414, 7.38], [8.808, 6.131, 5.856], [6.715, 4.896, 8.145], [2.352, 7.602, 7.426], [9.96, 10.332, 12.06], [8.712, 0.802, 5.205], [1.634, 8.611, 12.453], [2.51, 1.845, 7.516], [8.866, 0.771, 9.783], [7.138, 6.934, 12.112], [9.161, 5.112, 12.195], [8.707, 1.552, 23.657], [8.596, 6.638, 19.599], [2.721, 10.091, 19.733], [9.592, 6.75, 17.785], [6.481, 5.9, 16.299], [8.677, 3.302, 21.702], [0.878, 10.294, 18.638], [4.896, 8.93, 14.23], [1.023, 8.538, 23.73], [1.574, 6.692, 16.942], [4.704, 5.08, 20.066], [0.167, 3.592, 17.406], [4.832, 5.04, 22.186], [8.711, 8.544, 23.666], [8.674, 10.291, 21.71], [10.141, 5.306, 19.956], [5.952, 3.293, 21.89], [3.462, 1.544, 23.669], [8.68, 6.802, 21.701], [4.965, 1.812, 20.14], [0.707, 6.796, 21.901], [0.771, 1.864, 18.466], [2.408, 9.305, 16.415], [7.148, 0.062, 19.136], [3.463, 8.535, 23.657], [7.421, 6.793, 23.283], [2.282, 4.966, 19.186], [10.087, 5.048, 22.188], [9.818, 4.862, 15.175], [4.44, 6.848, 18.044], [7.416, 3.297, 23.283], [3.428, 6.773, 21.709], [3.295, 6.686, 19.646], [9.09, 10.195, 19.396], [10.087, 8.543, 22.2], [3.422, 10.297, 21.712], [3.423, 3.284, 21.703], [3.461, 5.031, 23.663], [10.088, 1.545, 22.195], [1.021, 1.546, 23.725], [1.018, 5.046, 23.721], [7.419, 10.295, 23.291], [0.838, 8.571, 17.297], [10.168, 1.256, 16.822], [0.7, 3.295, 21.904], [2.172, 10.291, 23.3], [6.272, 8.541, 23.714], [0.701, 10.293, 21.917], [3.686, 3.136, 19.418], [0.597, 5.343, 18.151], [6.266, 5.044, 23.712], [8.908, 1.617, 14.65], [8.708, 5.052, 23.653], [9.244, 10.293, 15.663], [10.299, 2.829, 15.367], [2.178, 1.575, 19.964], [1.975, 8.148, 19.234], [2.171, 6.787, 23.293], [5.908, 5.386, 18.156], [7.615, 9.268, 14.877], [4.831, 1.545, 22.192], [5.189, 3.551, 18.032], [6.269, 1.55, 23.716], [9.734, 1.568, 19.875], [4.479, 8.553, 20.122], [4.839, 8.539, 22.19], [5.793, 9.203, 18.656], [5.947, 10.294, 21.906], [2.629, 2.441, 17.706], [2.171, 3.291, 23.291], [5.953, 6.79, 21.892], [10.363, 8.687, 15.419], [3.816, 7.43, 15.871], [1.198, 5.814, 13.666], [2.887, 3.051, 10.589], [7.543, 4.913, 19.174], [4.068, 10.391, 18.371], [3.649, 2.642, 14.221], [3.235, 5.763, 14.546], [3.793, 9.421, 12.247], [6.799, 1.591, 13.15], [7.131, 2.708, 19.819], [5.708, 9.131, 16.649], [1.034, 3.374, 13.664], [2.321, 1.203, 12.442], [4.714, 4.441, 13.393], [5.796, 9.166, 11.296], [3.639, 0.978, 16.247], [8.456, 6.712, 15.683], [9.665, 8.44, 20.085]]}, "run_times": ["melt and quench of 2 cells with the learned potential PET-MAD, 64 runs (162 atoms): 2,109 to 5,651 s each on 4 vCPUs (AMD EPYC, Intel Xeon).", "r²SCAN relaxation, 128 runs (162 atoms): 99 to 1,797 s each on 16 vCPUs (AMD EPYC, Intel Xeon).", "HSE06 single point, 4 runs (162 atoms): 420 to 709 s each on 16 vCPUs (AMD EPYC)."]}